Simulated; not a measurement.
{"formula": "Y2MnIr3", "space_group": "P6_3/mmc", "property": "electric field gradients and quadrupole couplings", "method": {"name": "r²SCAN", "program": "dft", "known_error": "These runs use the DFT code's usual PAW data, as the ground state did."}, "notes": ["The gradients are for atoms at rest. Vzz is the tensor's principal value of largest size. A coupling is the size of eQVzz/h, for the isotope's tabulated quadrupole moment Q (Stone, IAEA, INDC(NDS)-0833, 2021).", "Spin–orbit coupling is left out, which can move the gradients at and beside Ir. In our tests it moved some heavy elements' by next to nothing, and Bi's in Bi₂Se₃ by over half.", "The remaining notes are on the crystal's structure and ground state.", "A non-collinear magnetic order, of which none was calculated, may be lower.", "r²SCAN can give a metal moments that are too large, or that the real one lacks, and can choose the wrong order."], "caution": "Some of these results are doubtful; see the notes after them.", "structure": {"cell": {"a": 5.474, "c": 8.228}, "sites": [["Y", "4f", "1/3", "2/3", 0.0638], ["Mn", "2a", 0, 0, 0], ["Ir", "6h", 0.8312, 0.6624, 0.25]], "relaxed_in": "r²SCAN", "starting_structure": "a calculated one from the Alexandria database"}, "values": {"sites": {"Y": {"Vzz_1e21_V_per_m2": 1.32, "asymmetry": 0.22}, "Mn": {"Vzz_1e21_V_per_m2": -5.58, "asymmetry": 0.03, "isotope": "55Mn", "quadrupole_coupling_size_MHz": 44.5, "highest_NQR_line_MHz": 13.4}, "Ir": {"Vzz_1e21_V_per_m2": -23.3, "asymmetry": 0.74, "Vzz_axis": "at right angles to c", "isotope": "191Ir", "quadrupole_coupling_size_MHz": 460, "highest_NQR_line_MHz": 250}}}, "ground_state": {"method": "r²SCAN", "program": "dft", "energy_above_hull_meV_per_atom": 18, "magnetic_order": "antiferromagnetic"}, "notes_on_the_results": {"notes": ["By Löwdin's projections in the DFT code, Ir's d orbitals hold 8.07 electrons, and dxy + dx²−y² − (dxz + dyz)/2 − dz² is +0.18, with z along the axis of Vzz. These counts move charge from anions to cations, so they compare only between sites with like neighbours, and to about 0.03 electron. A positive imbalance makes Vzz more positive, but uneven p orbitals, which aren't counted, often outweigh it.", "The gradient at Ir is less sure than the known error says.", "At Y and Mn, a coarser mesh of k-points may change the gradient by up to a quarter, or by 0.04 × 10²¹ V/m² where it is small.", "The gradients are those of the magnetic state, whose order, uneven filling of the orbitals or slight distortion can give a site a gradient or an asymmetry that the structure's symmetry forbids. Where it makes a site's atoms differ, the largest is given. Vzz runs from −23.3 to −21.2 at Ir. An NQR line leaves out the hyperfine field of that order, which would split it.", "The remaining notes are on the crystal's structure and ground state.", "The crystal lies 18 meV per atom above another structure of this formula, one built by analogy with a form of Y₂NiIr₃, in space group R-3m.", "In its magnetic order, a distortion shifts atoms by up to 0.03 Å, which is averaged out in the structure that is given."]}, "run_times": {"this_property": ["r²SCAN single point with electric field gradients (24 atoms, 480 k-points, spin-polarised): 10 min on 16 vCPUs (Intel Xeon).", "r²SCAN single point with electric field gradients on a coarser k-mesh as a check (24 atoms, 243 k-points, spin-polarised): 7.1 min on 16 vCPUs (Intel Xeon).", "r²SCAN single point (24 atoms, 300 k-points, spin-polarised): 2.6 min on 16 vCPUs (AMD EPYC).", "Together these used 5.3 vCPU-hours."]}}